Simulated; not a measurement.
{"formula": "Cu2NiO3", "space_group": "Pmmn", "property": "phonon spectrum", "method": {"name": "harmonic phonons by finite displacements in r²SCAN+U", "program": "The DFT code for the forces and phonopy 4.13 for the interpolation, with our own scripts for the force constants and sums", "known_error": "In our tests of r²SCAN on magnetic insulators, mostly with a U, the highest optical frequency at Γ, without any longitudinal shift, was typically 1% from the measured one and at worst 35% (17 crystals), and the entropy, which lacks the spins' part, up to 22% too low (4)."}, "notes": ["The force constants are from frozen waves at 10 distinct wavevectors, on a superlattice that is at least 7 Å across.", "Its magnetic state has less symmetry than its space group, as has any distortion that comes with it, which can split modes, and where it makes two kinds of one named point, the softer is listed.", "The LO–TO splitting is from Born charges and ε∞ found by perturbation theory with PBEsol+U, on the crystal as relaxed in PBEsol+U, with a U of 7 eV on Cu and 6.2 eV on Ni, so the longitudinal modes and the highest frequency are less sure than the rest.", "The optical frequencies at Γ are without the shift of the longitudinal modes.", "On a superlattice under 10 Å across the displacements may be off by 5% or more, since it has few of the long waves on which they rest.", "The sums over the modes are given whether or not the crystal survives to each temperature, and leave out anharmonicity, thermal expansion and the spins' part.", "An instability between the calculated wavevectors could be missed, as could a weak one to a uniform strain.", "The Debye temperature is that of a Debye spectrum with the same mean frequency, and can lie far from the usual one, which rests on the sound waves.", "The dispersion's lines are in the reciprocal axes of the conventional cell, and run from Γ up to the wave that doubles the primitive cell. A point with * is interpolated, which is least sure for the lowest branches, and can make a real mode imaginary. At ζ = 0 the longitudinal modes have their shift for that direction. On a superlattice under 10 Å across, a low mode with * can be off by half or more, as one was in our test of HfVGe. The moments make some equivalent directions unlike. Each line is only one of those, and its indices don't say which.", "Wavevectors q are in the reciprocal axes of the conventional cell.", "The remaining notes are on the crystal's structure and ground state.", "r²SCAN binds monovalent Cu in oxides too weakly against divalent Cu and the metal, by about 0.1 eV for each Cu atom in our test against measurement. So it makes Cu₂O unstable against CuO and Cu, though the real one is stable.", "r²SCAN+U can choose the wrong magnetic order, or give one to a crystal that really has none."], "caution": "The crystal's structure or ground state is in some doubt; see the notes after the results.", "structure": {"origin_choice": 2, "cell": {"a": 3.996, "b": 9.348, "c": 3.156}, "sites": [["Cu", "4e", 0.25, 0.5868, 0.1704], ["Ni", "2a", 0.25, 0.25, 0.3691], ["O", "2b", 0.25, 0.75, 0.5341], ["O", "4e", 0.25, 0.0968, 0.8833]], "relaxed_in": "r²SCAN+U (U = 2.4 eV on Ni)", "starting_structure": "a calculated one from the Open Quantum Materials Database"}, "values": {"has_imaginary_modes": false, "highest_frequency_cm-1": 593, "optical_frequencies_at_gamma_cm-1": [91, 101, 109, 123, 130, 160, 172, 186, 198, 203, 220, 229, 231, 243, 256, 302, 306, 323, 333, 409, 424, 452, 459, 462, 474, 477, 490, 521, 529, 530, 543, 549, 563], "highest_longitudinal_frequency_at_gamma_cm-1": 593, "frequencies_at_zone_boundary_cm-1": {"q = (0, 1/2, 0)": [42, 42, 64, 64, 100, 100, 124, 124, 171, 171, 179, 179, 216, 216, 237, 237, 247, 247, 306, 306, 330, 330, 412, 412, 456, 456, 483, 483, 504, 504, 517, 517, 537, 537, 578, 578], "q = (1/2, 0, 0)": [105, 106, 115, 117, 145, 148, 148, 151, 166, 167, 179, 180, 257, 259, 272, 272, 294, 297, 298, 298, 313, 314, 342, 344, 362, 363, 426, 430, 477, 478, 478, 482, 529, 530, 582, 584], "q = (0, 0, 1/2)": [106, 109, 112, 115, 130, 139, 147, 154, 158, 170, 199, 204, 204, 218, 229, 239, 258, 269, 327, 339, 365, 383, 446, 456, 459, 465, 465, 473, 477, 491, 517, 521, 526, 529, 530, 533], "q = (1/2, 1/2, 0)": [112, 112, 117, 117, 139, 139, 148, 148, 168, 168, 182, 182, 262, 262, 271, 271, 284, 284, 307, 307, 314, 314, 346, 346, 357, 357, 431, 431, 458, 458, 500, 500, 528, 528, 583, 583], "q = (0, 1/2, 1/2)": [112, 112, 119, 119, 127, 127, 142, 142, 183, 183, 186, 186, 214, 214, 234, 234, 259, 259, 338, 338, 373, 373, 451, 451, 459, 459, 484, 484, 486, 486, 496, 496, 530, 530, 539, 539], "q = (1/2, 0, 1/2)": [120, 121, 134, 134, 168, 170, 185, 188, 192, 192, 201, 204, 252, 257, 281, 283, 297, 301, 316, 316, 326, 328, 356, 356, 374, 377, 471, 472, 472, 474, 489, 490, 510, 511, 558, 559], "q = (1/2, 1/2, 1/2)": [127, 127, 133, 133, 167, 167, 171, 171, 200, 200, 206, 206, 251, 251, 289, 289, 293, 293, 325, 325, 335, 335, 338, 338, 379, 379, 470, 470, 479, 479, 489, 489, 504, 504, 560, 560]}, "dispersion_cm-1": {"(ζ, 0, 0)": {"ζ = 0": [0, 0, 0, 91, 101, 109, 123, 130, 160, 172, 186, 198, 203, 220, 229, 231, 243, 256, 302, 306, 323, 333, 409, 424, 452, 462, 474, 477, 490, 519, 521, 529, 543, 549, 562, 564], "ζ = 1/4*": [60, 70, 108, 110, 111, 133, 142, 149, 154, 168, 186, 197, 211, 231, 233, 256, 273, 279, 294, 296, 316, 323, 380, 386, 404, 413, 445, 466, 480, 489, 508, 519, 528, 546, 572, 584], "ζ = 1/2": [105, 106, 115, 117, 145, 148, 148, 151, 166, 167, 179, 180, 257, 259, 272, 272, 294, 297, 298, 298, 313, 314, 342, 344, 362, 363, 426, 430, 477, 478, 478, 482, 529, 530, 582, 584]}, "(0, ζ, 0)": {"ζ = 0": [0, 0, 0, 91, 106, 109, 123, 130, 160, 172, 186, 198, 203, 220, 230, 231, 243, 256, 306, 316, 323, 333, 409, 424, 453, 459, 474, 477, 487, 490, 529, 530, 543, 549, 563, 593], "ζ = 1/4*": [22, 32, 41, 82, 96, 109, 114, 151, 155, 163, 180, 195, 210, 223, 225, 238, 243, 254, 306, 311, 327, 333, 409, 419, 454, 458, 478, 484, 488, 497, 522, 532, 538, 541, 569, 588], "ζ = 1/2": [42, 42, 64, 64, 100, 100, 124, 124, 171, 171, 179, 179, 216, 216, 237, 237, 247, 247, 306, 306, 330, 330, 412, 412, 456, 456, 483, 483, 504, 504, 517, 517, 537, 537, 578, 578]}, "(0, 0, ζ)": {"ζ = 0": [0, 0, 0, 91, 101, 109, 123, 130, 160, 174, 186, 201, 203, 220, 229, 231, 243, 256, 302, 306, 323, 380, 424, 452, 459, 462, 472, 474, 477, 490, 521, 529, 530, 543, 549, 574], "ζ = 1/4*": [63, 72, 104, 112, 114, 120, 130, 142, 158, 191, 196, 198, 208, 218, 228, 237, 237, 259, 312, 330, 348, 393, 443, 454, 457, 458, 463, 463, 477, 491, 521, 525, 528, 538, 539, 551], "ζ = 1/2": [106, 109, 112, 115, 130, 139, 147, 154, 158, 170, 199, 204, 204, 218, 229, 239, 258, 269, 327, 339, 365, 383, 446, 456, 459, 465, 465, 473, 477, 491, 517, 521, 526, 529, 530, 533]}}, "density_of_states": {"bin_width_cm-1": 40, "percent_of_modes": [0, 1, 8, 10, 11, 8, 9, 7, 7, 5, 4, 9, 10, 7, 3]}, "mean_frequency_cm-1": 312, "mean_frequency_by_element_cm-1": {"Cu": 208, "Ni": 220, "O": 413}, "debye_temperature_of_the_mean_frequency_K": 599, "widest_gap_cm-1": 0, "zero_point_energy_meV_per_atom": 58.1, "vibrational_free_energy_meV_per_atom": {"50 K": 58, "100 K": 57, "200 K": 47, "298 K": 30, "600 K": -62, "1000 K": -240}, "vibrational_entropy_J_per_K_mol_atoms": {"50 K": 1.1, "100 K": 4.8, "200 K": 13.4, "298 K": 20.8, "600 K": 36.3, "1000 K": 48.6}, "isochoric_heat_capacity_J_per_K_mol_atoms": {"50 K": 2.8, "100 K": 8.5, "200 K": 16.5, "298 K": 20.2, "600 K": 23.6, "1000 K": 24.4}, "isochoric_specific_heat_at_298_K_J_per_g_K": 0.519, "mean_on_site_force_constant_N_per_m": {"Cu": 213, "Ni": 191, "O": 174}, "rms_displacement_along_one_axis_at_298_K_Å": {"Cu": 0.077, "Ni": 0.07, "O": 0.079}, "rms_displacement_along_one_axis_at_0_K_Å": {"Cu": 0.041, "Ni": 0.039, "O": 0.055}, "rms_displacement_by_axis_at_298_K_Å": {"Cu": {"a": 0.064, "b": 0.074, "c": 0.09}, "Ni": {"a": 0.061, "b": 0.074, "c": 0.073}, "O": {"a": 0.071, "b": 0.078, "c": 0.088}}}, "ground_state": {"method": "r²SCAN+U", "program": "dft", "energy_above_hull_meV_per_atom": 47, "magnetic_order": "antiferromagnetic"}, "notes_on_the_results": {"notes": ["The zone's boundary is listed only where a wave doubles the cell. The softest mode there has 53% of its kinetic energy on Cu, 26% on Ni and 22% on O, and moves the atoms mostly along c.", "The spectrum has no gap wider than 6 cm⁻¹.", "The forces are those of its calculated antiferromagnetic order at 0 K.", "The remaining notes are on the crystal's structure and ground state.", "The crystal has moments on Cu, which has no U, and in our tests on such compounds the gap in r²SCAN+U was typically a third of HSE06's."]}, "run_times": {"this_property": ["r²SCAN+U single point, 123 runs (spin-polarised): from 21 s (24 atoms, 96 k-points) to 6.6 min (96 atoms, 24 k-points) on 16 vCPUs, summing to 3.5 h.", "PBEsol+U single point, 4 runs (24 atoms, spin-polarised): from 9 s (20 k-points, light settings) to 18 s (40 k-points) on 4 vCPUs (AMD EPYC), summing to 54 s.", "PBEsol+U single point (24 atoms, 162 k-points, spin-polarised): 23 s on 16 vCPUs (AMD EPYC).", "PBEsol+U search for the lowest filling of the orbitals, 2 runs (24 atoms, 12 k-points, spin-polarised, light settings): 9 to 23 s each on 4 vCPUs (AMD EPYC).", "PBEsol+U relaxation (24 atoms, 40 k-points, spin-polarised, 6 steps): 15 s on 16 vCPUs (AMD EPYC).", "PBEsol+U single point with band energies, 2 runs (24 atoms, 162 k-points, spin-polarised): 21 s (bands at 21 k-points) and 33 s (bands at 108 k-points) on 16 vCPUs (AMD EPYC).", "PBEsol+U DFPT permittivity and Born charges with their ground state (24 atoms, 72 k-points, 96-point k-mesh for the field's response in a reduced basis, spin-polarised): 11 min on 16 vCPUs (AMD EPYC).", "phonopy, phonon spectrum and thermal properties from given force constants (12 atoms): 3 s on 4 vCPUs (AMD EPYC).", "phonopy, phonon density of states from given force constants (12 atoms): 2 s on 4 vCPUs (AMD EPYC).", "phonopy, phonon dispersion from given force constants (12 atoms): 1 s on 4 vCPUs (AMD EPYC).", "Together these used 60 vCPU-hours."]}}